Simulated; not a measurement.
{"formula": "Ba2PoI2", "space_group": "P-3m1", "property": "spin–orbit splittings at the band edges", "method": {"name": "r²SCAN with spin–orbit coupling", "program": "dft", "known_error": "In our tests on 11 semiconductors with no atom heavier than tellurium, r²SCAN's split-off energies were typically 5% under the measured ones (in Carrier and Wei, arXiv:cond-mat/0403409), while its gaps are usually too narrow, and its spin splittings have had only one test against measurement (Sakano et al., arXiv:1205.3005)."}, "notes": ["The bands, and so the gap, were made self-consistent with spin–orbit coupling, with no atom moved.", "The crystal has an inversion, which with time reversal keeps every level twofold, so no band's spins are split.", "The remaining notes are on the crystal's structure and ground state.", "Nearly all the compounds of Po from which the hull is built are copies of like elements' compounds, so a missing competing phase is likelier than usual.", "Without spin–orbit coupling, the gap in r²SCAN+rVV10 of a compound of Pb, Bi or Po can be far wider than the real one, as it is in PbTe and Bi₂Te₃.", "With spin–orbit coupling a gap in r²SCAN+rVV10 is usually too narrow, so it needn't be nearer the real one than the gap without."], "structure": {"cell": {"a": 5.159, "c": 10.417}, "sites": [["Ba", "2d", "1/3", "2/3", 0.1953], ["Po", "1a", 0, 0, 0], ["I", "2d", "1/3", "2/3", 0.6412]], "relaxed_in": "r²SCAN+rVV10", "starting_structure": "a guess, made by putting other elements into another crystal's structure, with its cell estimated from like compounds, by learned potentials and a fit to DFT's volumes"}, "values": {"r²SCAN_gap_without_the_coupling_eV": 2.79, "r²SCAN_gap_with_the_coupling_eV": 2.19, "valence_top_at": "Γ", "conduction_bottom_at": "M", "valence_spin_splitting_meV": 0, "valence_spin_splitting_coefficient_α_eV_Å": 0, "conduction_spin_splitting_meV": 0, "conduction_spin_splitting_coefficient_α_eV_Å": 0}, "ground_state": {"method": "r²SCAN+rVV10", "program": "dft", "energy_above_hull_meV_per_atom": 58, "magnetic_order": "none"}, "notes_on_the_results": {"notes": ["Without the coupling, the valence edge at Γ has three levels within 27 meV. With it, the second pair of levels there lies 95 meV lower than the first, and the third 1.81 eV lower. The closest fit to one threefold level has a split-off energy of 1.76 eV. That doesn't count as a value, since without the coupling another level lies 1.55 eV lower, and the coupling here may be strong enough to mingle the two.", "Without the coupling, the conduction edge isn't a threefold level that lies clear of the other bands, so it gets no split-off energy."]}, "run_times": {"this_property": ["r²SCAN single point, 2 runs (5 atoms): 7 s (75 k-points) and 14 s (196 k-points) on 4 vCPUs (Intel Xeon).", "r²SCAN single point with band energies, 3 runs (5 atoms, 75 k-points): from 8 s (bands at 20 k-points) to 13 s (bands at 52 k-points) on 4 vCPUs (Intel Xeon), summing to 30 s.", "r²SCAN+SOC single point with band energies (5 atoms, 75 k-points, with a search for the band edges over many further k-points): 2.2 min on 16 vCPUs (Intel Xeon).", "Together these used 39 vCPU-minutes."]}}